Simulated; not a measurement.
{"formula": "ZnInAlTe2Se2", "space_group": "P1", "property": "band gap under pressure", "method": {"name": "r²SCAN+rVV10, from cells of slightly less and more volume with the shape and atoms relaxed, at 0 K", "program": "dft", "known_error": "In our tests of r²SCAN on nine mostly stiff crystals without moments, the gap's dE/d ln V was on average 1.0 eV from the measured one and its dE/dP 7 meV per GPa, though a soft crystal's error per GPa can be many times that."}, "notes": ["The slopes leave out spin–orbit coupling, which can change them.", "The remaining notes are on the crystal's structure and ground state.", "The gap in r²SCAN+rVV10 is typically 20 to 30% too narrow, by our tests.", "With spin–orbit coupling a gap in r²SCAN+rVV10 is usually too narrow, so it needn't be nearer the real one than the gap without."], "caution": "Some of these results are doubtful; see the notes after them.", "structure": {"cell": {"a": 5.735, "b": 5.843, "c": 7.154, "alpha": 112.98, "beta": 113.24, "gamma": 90.08}, "sites": [["Zn", "1a", 0, 0, 0], ["In", "1a", 0.2698, 0.7639, 0.4976], ["Al", "1a", 0.4985, 0.5338, 0.9952], ["Te", "1a", 0.0924, 0.167, 0.7368], ["Te", "1a", 0.8464, 0.37, 0.2586], ["Se", "1a", 0.3969, 0.8993, 0.2369], ["Se", "1a", 0.6493, 0.6235, 0.7569]], "relaxed_in": "r²SCAN+rVV10", "starting_structure": "a calculated one from the Open Quantum Materials Database"}, "values": {"gap_slope_with_pressure_meV_per_GPa": null, "gap_slope_with_log_volume_eV": null, "least_direct_gap_slope_with_log_volume_eV": null, "hydrostatic_bulk_modulus_GPa": 38.1}, "ground_state": {"method": "r²SCAN+rVV10", "program": "dft", "energy_above_hull_meV_per_atom": 53, "band_gap_eV": 1.72, "band_gap_with_spin_orbit_eV": 1.59, "magnetic_order": "none"}, "notes_on_the_results": {"notes": ["With 2% less and more volume (steps of 0.02 in ln V), and the shape and atoms relaxed, the pressure changes by +0.80 and −0.73 GPa, which is a bulk modulus of 38.1 GPa. Each 1% of volume changes a by 0.31%, b by 0.31% and c by 0.30%, and the angles too.", "The r²SCAN+rVV10 gap changes by −7 meV when squeezed and by −22 meV when stretched. Those make no single slope. The squeezed side alone gives a dE/d ln V of 0.36 eV and the stretched side −1.12, and neither counts as a result.", "The least direct gap changes by +14 meV when squeezed and by −22 meV when stretched. Those make no single slope. The squeezed side alone gives a dE/d ln V of −0.69 eV and the stretched side −1.12, and neither counts as a result."]}, "run_times": {"this_property": ["r²SCAN+rVV10 relaxation in a fixed cell, 11 runs (7 atoms, 245 k-points): from 19 s (3 steps) to 45 s (5 steps) on 16 vCPUs (AMD EPYC), summing to 5.6 min.", "r²SCAN+rVV10 single point with band energies, 3 runs (7 atoms, bands at 96 k-points): from 9 s (4×4×4 k-mesh) to 10 s (48 k-points) on 16 vCPUs (AMD EPYC), summing to 29 s.", "Together these used 97 vCPU-minutes."]}}